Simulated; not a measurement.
{"formula": "Mg3Zn5Ga2", "space_group": "C2/c", "property": "relaxed structure and formation energy", "method": {"name": "r²SCAN", "program": "dft", "known_error": "On alloys and other crystals with few anions or none in our tests, it missed measured formation enthalpies by 0.05 eV per atom and volumes by 1.5% on average. Its competing phases and elements may have used any of our builds. Put on one zero, their energies agreed within 0.13 meV per atom in nine of ten, but about one magnetic run in fifty ended in another state."}, "notes": ["The hull is built from a list of measured and predicted phases of these elements, in the same method. Most of those were relaxed by a learned potential and then loosely by DFT, which in a few left the potential's cell as it was.", "The states at the Fermi level are averaged over about 0.1 eV.", "A label such as Mg1 counts that element's sites, in the structure's order.", "The crystal's structure is within 0.1 Å of space group Ibam.", "The formation energy is relative to hcp Mg, hcp Zn and α-Ga.", "Our list of phases has no other structure of this formula, so none was compared."], "values": {"formation_energy_eV_per_atom": -0.018, "energy_above_hull_meV_per_atom": 131, "cohesive_energy_eV_per_atom": 1.83, "band_gap_eV": 0.0, "states_at_fermi_level_per_eV_per_atom": 0.27, "unenhanced_sommerfeld_coefficient_mJ_per_K2_per_mol_of_atoms": 0.63, "density_g_per_cm3": 5.2, "volume_Å3_per_atom": 17.21, "magnetic_order": "none", "dimensions_of_bonding": 3, "is_polar": false, "nearest_neighbours_Å": {"Zn–Ga": 2.54, "Zn–Zn": 2.6, "Mg–Zn": 2.79}, "neighbours": {"Mg1": "8 Zn at 2.79 to 3.13 Å, 2 Mg at 2.81 Å and 4 Ga at 3.49 Å", "Mg2": "5 Zn at 2.80 to 2.93 Å, 4 Ga at 2.87 to 3.48 Å and 6 Mg at 3.17 to 3.43 Å", "Zn1 and Zn3": "2 Ga at 2.59 Å, 4 Zn at 2.61 to 2.81 Å and 5 Mg at 2.85 to 3.06 Å", "Zn2": "6 Zn (2 at 2.60, 2 at 2.61 and 2 at 2.81 Å), 4 Ga (2 at 2.98 and 2 at 2.99 Å) and 2 Mg at 3.13 Å [distorted cuboctahedron]", "Zn4": "3 Ga (1 at 2.54, 1 at 2.92 and 1 at 2.93 Å), 4 Zn (1 at 2.60 and 3 at 2.61 Å) and 3 Mg (1 at 2.79 and 2 at 2.80 Å)", "Ga": "7 Zn (3 at 2.54 to 2.59 and 4 at 2.92 to 2.99 Å), 6 Mg at 2.87 to 3.49 Å and 2 Ga at 3.49 and 3.51 Å"}, "lowest_mixture_of_other_formulas": [{"formula": "MgZn2", "space_group": "P6_3/mmc", "share_of_atoms": 0.609, "formation_energy_eV_per_atom": -0.165, "structure_is_from": "the Materials Project"}, {"formula": "Mg2Ga5", "space_group": "I4/mmm", "share_of_atoms": 0.28, "formation_energy_eV_per_atom": -0.137, "structure_is_from": "the Materials Project"}, {"formula": "Mg2Zn11", "space_group": "Pm-3", "share_of_atoms": 0.111, "formation_energy_eV_per_atom": -0.084, "structure_is_from": "the Materials Project"}], "energy_above_that_mixture_meV_per_atom": 131}, "structure": {"cell": {"a": 8.395, "b": 19.598, "c": 5.62, "beta": 131.87}, "sites": [["Mg", "4e", 0, 0.0001, 0.25], ["Mg", "8f", 0.1562, 0.2726, 0.1563], ["Zn", "4e", 0, 0.1559, 0.25], ["Zn", "4e", 0, 0.5002, 0.25], ["Zn", "4e", 0, 0.8442, 0.25], ["Zn", "8f", 0.2237, 0.4137, 0.2245], ["Ga", "8f", 0.1664, 0.3766, 0.6671]], "relaxed_in": "r²SCAN", "before_relaxation": {"source": "a calculated one from the Alexandria database", "space_group": "C2/c", "cell": {"a": 8.522, "b": 19.849, "c": 5.5, "beta": 129.67}, "sites": [["Mg", "4e", 0, 0.0012, 0.25], ["Mg", "8f", 0.1542, 0.2739, 0.1548], ["Zn", "4e", 0, 0.1572, 0.25], ["Zn", "4e", 0, 0.5, 0.25], ["Zn", "4e", 0, 0.8424, 0.25], ["Zn", "8f", 0.2298, 0.4144, 0.2285], ["Ga", "8f", 0.1622, 0.3766, 0.6621]]}}, "notes_on_the_results": {"notes": ["DFT reaches this structure both by itself and after a learned potential has taken the relaxation's first steps. No distortion of lower symmetry was looked for, except any that an order of spins or orbitals brings, so the crystal may be unstable against one.", "No lower state came from starting with parallel spins.", "Its electrons could fill whole bands, but these overlap the next by at least 1.61 eV."]}, "run_times": {"relaxation_and_ground_state": ["The learned potential PET-MAD, first guess at the structure, which DFT may not use (20 atoms): 16 s on 4 vCPUs (Intel Xeon).", "r²SCAN single point, 2 runs (20 atoms, 32 k-points, spin-polarised): 43 to 69 s each on 4 vCPUs (Intel Xeon).", "r²SCAN single point, 3 runs (20 atoms, 100 k-points, light settings): from 12 s to 22 s (spin-polarised) on 16 vCPUs (Intel Xeon), summing to 50 s.", "r²SCAN relaxation, 3 runs (20 atoms): from 17 s (40 k-points, 4 steps) to 78 s (270 k-points, 6 steps) on 16 vCPUs (Intel Xeon), summing to 2.1 min.", "r²SCAN single point with band energies (20 atoms, 128 k-points, bands at 204 k-points): 50 s on 16 vCPUs (Intel Xeon).", "Together these used 69 vCPU-minutes."]}}